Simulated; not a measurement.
{"step": "Al(CH3CH(CH2)CH3)Cl* → AlCl* + CH3CH(CH2)CH3*", "abbreviations": {"CH3CH(CH2)CH3": "isobutyl, C4H9"}, "face": "θ-CuAl₂(101)", "about": "Part of a network of reactions for the thermal atomic layer deposition of CuAl2 on itself. The slab was cut from the crystal at rev-vdW-DF2's lattice (a = 6.044, c = 4.870 Å), and is 6.3 Å thick, with its lowest 42% of atoms held and Al and Cu outermost. In rev-vdW-DF2 its surface energy is 20% above that of the lowest face that was tried, (001), at chemical potentials midway between those of the film's equilibria with its two neighbouring solids. In rev-vdW-DF2's tests of this slab with Cl, CO and an adatom, a finer k-mesh than the energies' moved an energy of adsorption by up to 0.03 eV (2.5%), a wider cell (where the site was the same) by 0.01 eV (1.1%), and more held layers by 0.11 eV (10.4%), where the percentages are of those energies' mean size. By rev-vdW-DF2's static energies this ending would take up more Al even at the film's Al-poor limit, so a lone fragment here binds to a face that would probably be partly covered. The film is taken to be this form of the crystal, though it may grow in another, or be amorphous.", "method": "Plane-wave PAW DFT in our DFT code. rev-vdW-DF2 made the structures and vibrations, from starts that learned potentials proposed, and r²SCAN+rVV10, optB88-vdW and RPBE are single points on those structures. optB88-vdW is close kin to rev-vdW-DF2, so their agreement shows little, and RPBE has no dispersion, so it binds large fragments too weakly. A star marks what is adsorbed. Each fragment is alone in its cell on a clean face, where a film that grows is crowded and rough. Energies are electronic, with no zero-point energy unless they say so. The slab is Al48Cu24, with its lowest 30 atoms held, in a cell of 1.41 nm² by 25 Å, with a dipole correction. Its k-mesh is 2×2 shifted for structures and 3×3 shifted for energies, which are extrapolated from a Gaussian smearing of 0.2 eV. Each energy had a search for lower electronic states. rev-vdW-DF2's also tested for a magnet, and the other methods have spin only where it found one. Wavenumbers are with the slab held still, so by the reduced mass the stretch of a bond to one of its atoms is too low, by up to about half where that atom is much the lighter. Reactants and products are each at their lowest found, and apart, from runs that aren't among those timed here. Atoms count as bonded within 1.22 times the sum of their covalent radii plus 0.1 Å, and hollows of different stacking aren't told apart.", "search": "The learned potential PET-MAD began 18 scans and 40 guesses with the bonds half made, and refined the lowest, which it also tried at 24 other places. Another learned potential climbed from 32 copies of the lowest tops. DFT tried 3 of the lowest paths, and a lower one may exist. Moves between sites and conformers are taken to be faster than the step. One calculator jumped between all these structures, which is the likely cause of any warning on its trajectory's energy.", "known_errors": ["Against 15 barriers of small molecules on Ru, Rh, Ir and NiAl, derived from measurements (three are those of functionals that match molecular beams, one of them RPBE), the mean absolute error was 0.41 eV (46% of the mean size) in rev-vdW-DF2, 0.50 (55%) in r²SCAN+rVV10, 0.35 (39%) in optB88-vdW and 0.16 (18%) in RPBE. On average rev-vdW-DF2 put the 7 from the gas 0.56 eV (77%) too low, the 5 splittings on the surface 0.29 eV (31%) too low and the 3 recombinations 0.28 eV (22%) too high. In rev-vdW-DF2, 29 differences between them of over 0.2 eV (0.87 on average) were 58% off, and 86% had the right sign. So rev-vdW-DF2 missed our pass mark (0.2 eV and 25%, with differences under 50% off and 85% right in sign). RPBE met it. Trends between faces are barely tested. No measured case had a halogen, a precursor or a large ligand, or was on Mo or a silicide.", "In all 26 whole reactions that were checked against tabulated enthalpies (of metal halides, carbonyls and RuO₄), all four methods put the way from the gaseous precursor to the film too far uphill, by a mean 1.6 to 1.9 eV a molecule (47% to 57% of the mean size). Their spread doesn't show this error, and how it's shared among the steps is unknown.", "A random 162 steps were searched again on PET-MAD alone, about three times as hard and from another seed. In rev-vdW-DF2 its top was over 0.1 eV lower (about 14% of a typical barrier) in 24, and that much higher in 11. Only 10 of the lower ones were converged saddles that lead to the products, and those were at most 0.5 eV lower.", "As a test of the program alone, VASP made r²SCAN+rVV10 single points on the same structures for 1099 steps of smaller fragments without spin. Its barriers differed from our DFT code's by a mean 0.004 eV (0.6% of their mean size), and by at most 0.03."], "outcome": "The top is a saddle that was converged on DFT's forces, with a negative curvature along its mode. DFT relaxations from its two sides gave the structures before and after it. Those could stop at 0.05 eV/Å, so either may be a shelf and no true minimum.", "top_above_the_reactants_eV": {"rev-vdW-DF2": 0.69, "r²SCAN+rVV10": 0.54, "optB88-vdW": 0.73, "RPBE": 0.8, "range": "0.26 eV, 38% of their mean size (0.19 eV without RPBE)"}, "reaction_energy_eV": {"rev-vdW-DF2": 0.1, "r²SCAN+rVV10": -0.04, "optB88-vdW": 0.17, "RPBE": -0.07, "range": "0.24 eV, of values near zero (0.21 eV without RPBE)", "signs": "differ"}, "rates": {"about": "By transition-state theory, at kT/h over the highest in free energy of the top and the two sides, with no tunnelling, diffusion or count of equivalent paths. Where two fragments meet, a constant is per site, and is to be multiplied by both coverages. The adsorbate's atoms vibrate harmonically on a rigid slab, with imaginary modes and those under 50 cm⁻¹ raised to that, which understates the entropy of what is loosely bound.", "°C": [200, 300, 400], "forward": {"rev-vdW-DF2_zero_point_change_to_the_top_eV": -0.02, "rev-vdW-DF2_prefactor_over_the_top_at_300_°C_per_s": "2.4e+12", "log10_rate_constant_per_s": {"rev-vdW-DF2": [5.3, 6.5, 7.4], "r²SCAN+rVV10": [6.9, 7.9, 8.5], "optB88-vdW": [4.8, 6.2, 7.1], "RPBE": [4.1, 5.6, 6.6], "range": [2.8, 2.3, 1.9], "range_without_RPBE": [2.1, 1.7, 1.4]}}, "backward": {"rev-vdW-DF2_zero_point_change_to_the_top_eV": -0.01, "rev-vdW-DF2_prefactor_over_the_top_at_300_°C_per_s": "1.6e+12", "log10_rate_constant_per_s": {"rev-vdW-DF2": [6.0, 7.1, 7.9], "r²SCAN+rVV10": [6.2, 7.2, 8.0], "optB88-vdW": [6.4, 7.4, 8.1], "RPBE": [3.1, 4.7, 5.8], "range": [3.3, 2.7, 2.3], "range_without_RPBE": [0.4, 0.3, 0.2]}}}, "in_rev-vdW-DF2": {"apart": {"Al(CH3CH(CH2)CH3)Cl*": "Al to 1 Al and 1 Cu; Cl to 1 Al", "AlCl*": "Al to 5 Al and 1 Cu", "CH3CH(CH2)CH3*": "C to 1 Al"}, "along_the_path": {"before": {"eV_against_the_top_on_the_structures_mesh": -0.01, "parting_Al1–C2_Å": 2.17, "bonded": "Al to 2 Al and 1 Cu; C to 1 Al"}, "top": {"eV_against_the_top_on_the_structures_mesh": 0.0, "parting_Al1–C2_Å": 2.48, "bonded": "Al to 2 Al and 1 Cu; C to 1 Al"}, "after": {"eV_against_the_top_on_the_structures_mesh": -0.63, "parting_Al1–C2_Å": 5.71, "bonded": "Al to 5 Al and 1 Cu; C to 1 Al"}}, "at_the_top": {"bonds_to_the_slab_Å": {"Al1–Cu(s)": [2.31], "Al1–Al(s)": [2.75, 2.77], "C2–Al(s)": [2.08]}, "own_bonds_Å": {"Al1–C2": 2.48, "C2–C5": 1.55, "C5–C7": 1.53, "C5–C11": 1.53, "Al1–Cl15": 2.13}, "bader_charge_e": -0.22, "bader_charges_e": {"Al1": 1.4, "C2": -0.79, "C5": 0.07, "C7": 0.01, "C11": 0.02, "Cl15": -0.81}, "work_function_eV": {"clean": 4.6, "with_it": 4.48}, "d_band_centre_of_the_bonded_atoms_when_clean_eV": -3.3, "largest_move_of_a_slab_atom_Å": 0.16, "wavenumbers_cm-1": "61i 27 38 43 64 68 109 128 170 195 236 239 287 364 391 511 522 594 782 897 923 939 979 1043 1144 1159 1207 1285 1301 1349 1363 1372 1426 1436 1447 1449 2780 2793 2878 2915 2929 2973 2992 3001 3003", "structure_Å": "Al1 0.00 0.00 1.57; C2 1.38 -2.04 1.85; H3 2.46 -1.95 1.58; H4 1.29 -1.25 2.64; C5 1.11 -3.36 2.60; H6 1.26 -4.20 1.88; C7 -0.33 -3.43 3.10; H8 -0.54 -2.62 3.81; H9 -1.06 -3.36 2.28; H10 -0.52 -4.39 3.62; C11 2.12 -3.56 3.74; H12 2.02 -2.76 4.48; H13 3.15 -3.55 3.36; H14 1.95 -4.52 4.25; Cl15 -0.10 0.74 3.56; Al(s) 0.93 1.16 -0.75; Cu(s) -1.19 -0.42 -0.37; Al(s) 0.57 -2.17 -0.06"}}, "run_times": ["a search for a fragment's poses with the learned potential PET-MAD (87 atoms): 968 s on 16 vCPUs (Intel Xeon).", "a search for a step's saddles with the learned potential PET-MAD (87 atoms): 1,256 s on 16 vCPUs (Intel Xeon).", "rev-vdW-DF2 search for a saddle and its ends in our DFT code, with the learned potential PET-MAD choosing the steps, 2 runs (87 atoms): 149 to 1,572 s each on 16 vCPUs (AMD EPYC, Intel Xeon).", "rev-vdW-DF2 relaxation of a slab in our DFT code (72 atoms): 53 s on 16 vCPUs (Intel Xeon).", "rev-vdW-DF2 single point on a slab in our DFT code, with a search for lower electronic states, 3 runs (72 to 87 atoms): 18 to 295 s each on 16 vCPUs (AMD EPYC, Intel Xeon).", "r²SCAN+rVV10 single point on a slab in our DFT code, with a search for lower electronic states, 2 runs (72 to 87 atoms): 136 to 322 s each on 16 vCPUs (AMD EPYC, Intel Xeon).", "optB88-vdW single point on a slab in our DFT code, with a search for lower electronic states, 2 runs (72 to 87 atoms): 32 to 55 s each on 16 vCPUs (AMD EPYC, Intel Xeon).", "RPBE single point on a slab in our DFT code, with a search for lower electronic states, 2 runs (72 to 87 atoms): 27 to 40 s each on 16 vCPUs (AMD EPYC).", "searches for saddles and their ends with a learned potential, and not DFT (87 atoms): 31 s on one shared H100.", "rev-vdW-DF2 force constants of an adsorbate by finite differences in our DFT code, 3 runs (87 atoms): 400 to 715 s each on 16 vCPUs (AMD EPYC, Intel Xeon)."]}